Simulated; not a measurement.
{"formula": "Y2MgCoC", "space_group": "P4/mmm", "property": "Bader charges", "method": {"name": "r²SCAN, with Bader's analysis of the density", "program": "our DFT code", "known_error": "In our tests on over 100 crystals, our DFT code's and VASP's mean charges of an element differed by 0.01 e in the median, and by about 0.3 e at most, in perchlorates, where our DFT code's match a calculation with all the electrons."}, "notes": ["A Bader charge is not an oxidation state: in a salt it's usually smaller, and in an alloy it also counts how the atoms share the space.", "Our own script averages the atoms' charges, and gives any maximum of the density on a bond between two like atoms of a non-metal or metalloid to those atoms.", "Electrons between the atoms, as in an electride, count as an atom's unless the density has a maximum there.", "The remaining notes are on the crystal's structure and ground state.", "r²SCAN puts the magnetic metals Cr, Fe and Co too low in energy beside many of their compounds, so one that has been made can seem unstable, most of all where that element is among its competing phases.", "r²SCAN can give a metal moments that are too large, or that the real one lacks, and can choose the wrong order."], "structure": {"cell": {"a": 5.089, "c": 3.687}, "sites": [["Y", "2e", 0, 0.5, 0.5], ["Mg", "1a", 0, 0, 0], ["Co", "1c", 0.5, 0.5, 0], ["C", "1d", 0.5, 0.5, 0.5]], "relaxed_in": "r²SCAN", "starting_structure": "a calculated one from the Alexandria database"}, "values": {"mean_charges_e": {"Y": 1.39, "Mg": -0.47, "Co": -0.63, "C": -1.68}, "mean_basin_volumes_Å3": {"Y": 18.1, "Mg": 23.4, "Co": 21.4, "C": 14.5}}, "ground_state": {"method": "r²SCAN", "program": "our DFT code", "energy_above_hull_meV_per_atom": 65, "magnetic_order": "antiferromagnetic"}, "run_times": {"this_property": ["Our DFT code, r²SCAN single point with Bader charges (10 atoms, 490 k-points, spin-polarised): 16 s on 16 vCPUs (AMD EPYC)."]}}